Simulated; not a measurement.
{"formula": "Y2RhSi2", "space_group": "C2/m", "property": "dilute substitutional solute", "of": {"solute": "Sb"}, "method": {"name": "r²SCAN supercell, relaxed in a fixed cell and corrected for its strain", "program": "dft", "known_error": "In pure non-magnetic metals, plain r²SCAN missed 22 measured heats of solution by 0.13 eV on average and up to 0.5, 32 changes of volume by 0.6 Å³ and up to 3.8, with transition metals' the worst, and 18 bindings with a vacancy by 0.07 eV and up to 0.2, and all three heats at saturation were 0.3 to 0.7 eV too high; no compound was checked; no magnet was checked in this functional."}, "notes": ["One atom of Sb took the place of one of Si or Rh or Y in a ferromagnetic supercell of 50 atoms that repeats every 10.1 Å, and the atoms were relaxed in the fixed cell. Each of five unlike sites was calculated.", "An element's sites are numbered in the order in which the structure lists them.", "The remaining notes are on the crystal's structure and ground state.", "r²SCAN can give a metal moments that are too large, or that the real one lacks, and can choose the wrong order."], "values": {"replaces": "Si", "site": ["Si", "4i", 0.4943, 0, 0.6231], "heat_of_solution_from_its_element_eV": -1.5, "chemical_potential_of_the_replaced_atom_for_that_heat_from_its_element_eV": -1.41, "heat_of_solution_at_saturation_eV": 0.87, "change_of_volume_Å3_per_solute_atom": 9.0}, "structure": {"cell": {"a": 10.627, "b": 4.199, "c": 10.063, "beta": 119.04}, "sites": [["Y", "4i", 0.0031, 0, 0.1776], ["Y", "4i", 0.1861, 0, 0.6043], ["Rh", "4i", 0.2714, 0, 0.1205], ["Si", "4i", 0.3576, 0, 0.9352], ["Si", "4i", 0.4943, 0, 0.6231]], "relaxed_in": "r²SCAN", "starting_structure": "a calculated one from the Materials Project"}, "ground_state": {"method": "r²SCAN", "program": "dft", "energy_above_hull_meV_per_atom": 0, "magnetic_order": "ferromagnetic"}, "notes_on_the_results": {"notes": ["Its heat of solution on Si2 is −1.50 eV, counted from rhombohedral Sb (space group R-3m), so dissolving it gives off heat. That is for the growth of the host that favours the solute most, with a chemical potential, counted from the element at 0 K, of −1.41 eV for Si, in equilibrium with solid Y₅Si₃ from the Materials Project and solid Y₄Rh₄Si₃ (structure by analogy). The heat would be −0.94 eV on Si1, 0.99 eV on Rh, 1.54 eV on Y2 and 2.33 eV on Y1, in the growth that favours each. So those differences needn't be site preferences. The Sb prefers the site of Si2 to that of Rh by 2.52 eV where the host is grown poorest in Si, the site of Si2 to that of Rh by 2.46 eV where it is poorest in Rh, and the site of Si2 to that of Rh by 2.11 eV where it is poorest in Y. At saturation the heat on Si2 is 0.87 eV, with chemical potentials, counted from the elements at 0 K, of −2.26 eV for Sb and −1.31 eV for Si, in equilibrium with solid YRhSi from the Materials Project and solid YSb from the Materials Project. The higher the heat at saturation, the less dissolves.", "With the Sb on Si2, relaxing moves the nearest atoms: 1 Si by 0.14 Å outwards; 1 Rh by 0.10 Å outwards; 6 Y by 0.08 Å outwards on average. The Sb ends 0.13 Å off the site, and as nearest neighbours has 1 Rh at 2.74 Å, 1 Si at 2.75 Å and 7 Y at 2.96 to 3.13 Å. By the cell's stress and the host's bulk modulus, each atom of Sb would swell the crystal by 9.0 Å³, or 46% of a mean atom's volume. For the fixed cell's strain, 0.02 eV has been taken off its energy there. The Sb has next to no moment. It leaves the crystal's net moment as it is.", "On Si1 the Sb would change the volume by +11.1 Å³, and has 3 Rh at 2.62 to 2.73 Å, 1 Si at 2.76 Å and 5 Y at 2.98 to 3.10 Å. On Rh it would change the volume by +11.5 Å³, ends 0.61 Å off the site, and has 4 Si at 2.68 to 2.96 Å and 5 Y at 2.99 to 3.11 Å. On Y2 it would change the volume by +4.0 Å³, ends 0.94 Å off the site, and has 2 Si at 2.64 to 3.09 Å and 2 Y at 3.05 Å. On Y1 it would change the volume by −2.8 Å³, and has 4 Rh at 2.83 to 3.29 Å and 7 Si at 2.90 to 3.40 Å.", "No site between the atoms was calculated. Each cell was relaxed again after the Sb had been pushed 0.3 Å off its place, so that no symmetry could hold it. That gained no more than 0.02 eV. A lower form may still have been missed. Zero-point motion and the entropy of vibrations are left out."]}, "run_times": {"this_property": ["Choice of a supercell: 2 s on 16 vCPUs (Intel Xeon).", "r²SCAN single point, 8 runs (spin-polarised): from 82 s (10 atoms, 840 k-points) to 5.3 min (50 atoms, 168 k-points) on 16 vCPUs, summing to 27 min.", "r²SCAN relaxation in a fixed cell, 15 runs (50 atoms, 16 k-points, spin-polarised): from 47 s (4 steps) to 1.8 min (6 steps) on 16 vCPUs (AMD EPYC), summing to 17 min.", "Together these used 12 vCPU-hours.", "Its runs, timed or not, include those on the perfect crystal, but not any shared ones behind its elements' energies and its competing phases."]}}